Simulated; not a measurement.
{"subject": "Segregation of Cu in place of Ni to the coincidence interface of NiAl(110) with Ru(0001)", "series": ["Guests in place of Ni at the coincidence interface of NiAl(110) with Ru(0001), in which the guest changes", "Cu in place of Ni at the interfaces of NiAl (CsCl type), in which the other material or the faces that meet changes"], "method": "Plane-wave PAW r²SCAN, at a cutoff of 480 eV, with no spin–orbit coupling, zero-point energy or entropy. The periodic cell has 172 sites and one guest for every 0.93 nm² of the interface, 8.1 Å from its images. Its size is fixed, and its second interface, whose atoms are held, is 14.3 Å away across the NiAl. The learned potential PET-MAD proposed forms at the interface from 72 starts. r²SCAN relaxed 7 of those forms, mostly the likeliest to be lowest. The perfect crystal, in a cell of 128 sites, was searched likewise. Throughout, the perfect crystal included, the guest replaces one Ni atom. It may prefer another sort of site, which isn't compared here. A guest beside a vacancy wasn't tried, and a large one may lie lower there. Nor was it tried on the sites of the Ru or inside that, where it may lie lower. Relaxations ran to 0.015 eV/Å, looser than the program's default, on 4 k-points with a Gaussian smearing of 0.25 eV. Each energy is a single point on 25 k-points, at a smearing of 0.15 eV, with a search for lower electronic states, extrapolated to no smearing. In those the program solves a few k-points and interpolates to the rest, which isn't its default, and the search's trials take a coarser mesh. The other cells' meshes are about as dense. The other methods are such single points on r²SCAN's lowest structures, scaled to their own volume of NiAl: PBEsol (360 eV, lengths × 0.9993) and RPBE (360 eV, lengths × 1.0186). Neighbours are an element's atoms up to 1.25 times as far as its nearest. A segregation energy is a form's energy less that of the guest's lowest form in the perfect crystal, so a negative one means that the interface binds it. Whether the guest would dissolve or precipitate isn't tested.", "known_errors": "In our tests on 6 cases at interfaces, twice the area moved the lowest segregation energy by 0.04 eV on average (8% of the mean size, and at most 0.11 eV), and the change in the work of separation by 0.07 eV on average (8% of the mean size, and at most 0.18 eV). Harder searches on other potentials found a form over 0.05 eV lower, in the bulk or at the interface, in none of 20 random cases, and on the faces in 4 of 20. None of those tests had a compound wire or SiO2. ", "lab_check": "Too few measurements could be compared to pass or fail our segregation energies at interfaces. Against the only one, a loosely measured enthalpy at Al's interface with Al₂O₃, r²SCAN bound the guest too weakly, by 57% of the measured size.", "clean_interface": {"method": "r²SCAN", "surface_cells_of_wire_and_partner": [8, 15], "angle_between_their_shortest_lattice_vectors_deg": 30.0, "wire_strain_percent": 0, "partner_principal_strains_percent": [-0.2, -2.2], "wire_thickness_A": 14.3, "partner_thickness_A": 8.7, "wire_atoms_in_a_full_layer": 16, "wire_atoms_added_at_the_interface": 0, "wires_outer_layers": [{"atoms": 16, "spacing_from_the_partners_first_layer_A": 2.24}], "pairs_across_the_interface": {"Al-Ru": {"shortest_A": 2.43, "within_3.2_A": {"pairs_per_nm2": 25.9, "mean_A": 2.75}}, "Ni-Ru": {"shortest_A": 2.44, "within_3.24_A": {"pairs_per_nm2": 24.8, "mean_A": 2.77}}}, "work_of_separation_J_m2": 3.7, "work_of_parting_one_layer_within_the_wire_J_m2": 3.58, "found_by": "learned potentials' searches over translations and the number of the wire's formula units, with the lowest forms relaxed in r²SCAN. The orientation and termination were chosen, and the interface was kept sharp."}, "in_the_perfect_crystal": [{"form": "in place of Ni", "r²SCAN": {"site_without_the_guest": {"neighbours": "8 Al at a mean 2.48 Å and 6 Ni at a mean 2.86 Å", "Voronoi_volume_A3": 11.7}, "guest_to_neighbours_A": {"Al": [2.51, 2.51, 2.51, 2.51, 2.51, 2.51, 2.51, 2.51], "Ni": [2.87, 2.87, 2.87, 2.87, 2.87, 2.87]}, "guest_Voronoi_volume_A3": 12.1, "largest_move_of_the_host_A": 0.03, "guest_Bader_charge_e": -1.46}}], "at_the_interface": [{"form": "in place of Ni, 1.2 Å from the plane (the roomiest site)", "such_places_per_nm2": 1.08, "r²SCAN": {"site_without_the_guest": {"neighbours": "6 Al at a mean 2.51 Å, 3 Ru at a mean 2.85 Å and 3 Ni at a mean 2.69 Å", "Voronoi_volume_A3": 12.5}, "guest_to_neighbours_A": {"Al": [2.42, 2.55, 2.59, 2.59, 2.6, 2.6], "Ni": [2.45, 2.82, 2.82], "Ru": [2.48, 3.03, 3.03]}, "guest_Voronoi_volume_A3": 12.9, "largest_move_of_the_host_A": 0.05, "guest_Bader_charge_e": -0.84, "segregation_energy_eV": -0.36}}, {"form": "in place of Ni, 1.2 Å from the plane", "such_places_per_nm2": 1.08, "r²SCAN": {"site_without_the_guest": {"neighbours": "6 Al at a mean 2.50 Å, 1 Ru at a mean 2.44 Å and 4 Ni at a mean 2.76 Å", "Voronoi_volume_A3": 12.4}, "guest_to_neighbours_A": {"Al": [2.41, 2.52, 2.58, 2.58, 2.59, 2.59], "Ru": [2.47], "Ni": [2.47, 2.79, 2.8, 3.0]}, "guest_Voronoi_volume_A3": 12.8, "largest_move_of_the_host_A": 0.06, "guest_Bader_charge_e": -0.9, "segregation_energy_eV": -0.33}}, {"form": "in place of Ni, 1.3 Å from the plane", "such_places_per_nm2": 1.08, "r²SCAN": {"site_without_the_guest": {"neighbours": "6 Al at a mean 2.48 Å, 1 Ru at a mean 2.45 Å and 4 Ni at a mean 2.71 Å", "Voronoi_volume_A3": 12.2}, "guest_to_neighbours_A": {"Al": [2.4, 2.41, 2.58, 2.58, 2.6, 2.6], "Ru": [2.48], "Ni": [2.63, 2.7, 2.73, 2.73]}, "guest_Voronoi_volume_A3": 12.6, "largest_move_of_the_host_A": 0.07, "guest_Bader_charge_e": -0.97, "segregation_energy_eV": -0.31}}, {"form": "in place of Ni, 1.1 Å from the plane", "such_places_per_nm2": 1.08, "r²SCAN": {"site_without_the_guest": {"neighbours": "6 Al at a mean 2.51 Å, 3 Ni at a mean 2.71 Å and 3 Ru at a mean 2.70 Å", "Voronoi_volume_A3": 12.3}, "guest_to_neighbours_A": {"Al": [2.45, 2.54, 2.54, 2.59, 2.59, 2.62], "Ni": [2.45, 2.85, 2.85], "Ru": [2.54, 2.78, 2.79]}, "guest_Voronoi_volume_A3": 12.6, "largest_move_of_the_host_A": 0.07, "guest_Bader_charge_e": -0.85, "segregation_energy_eV": -0.3}}, {"form": "in place of Ni, 1.1 Å from the plane", "such_places_per_nm2": 1.08, "r²SCAN": {"site_without_the_guest": {"neighbours": "6 Al at a mean 2.50 Å, 3 Ni at a mean 2.73 Å and 3 Ru at a mean 2.67 Å", "Voronoi_volume_A3": 12.2}, "guest_to_neighbours_A": {"Al": [2.45, 2.54, 2.54, 2.57, 2.58, 2.64], "Ni": [2.47, 2.86, 2.86], "Ru": [2.56, 2.73, 2.73]}, "guest_Voronoi_volume_A3": 12.6, "largest_move_of_the_host_A": 0.12, "guest_Bader_charge_e": -0.88, "segregation_energy_eV": -0.26}}, {"form": "in place of Ni, 1.1 Å from the plane", "such_places_per_nm2": 1.08, "r²SCAN": {"site_without_the_guest": {"neighbours": "6 Al at a mean 2.47 Å, 3 Ru at a mean 2.69 Å and 3 Ni at a mean 2.79 Å", "Voronoi_volume_A3": 12.2}, "guest_to_neighbours_A": {"Al": [2.47, 2.49, 2.49, 2.5, 2.5, 2.67], "Ni": [2.62, 2.87, 2.87], "Ru": [2.63, 2.64, 2.78]}, "guest_Voronoi_volume_A3": 12.6, "largest_move_of_the_host_A": 0.08, "guest_Bader_charge_e": -1.04, "segregation_energy_eV": -0.13}}, {"form": "in place of Ni, 3.1 Å from the plane (the tightest site)", "such_places_per_nm2": 2.16, "r²SCAN": {"site_without_the_guest": {"neighbours": "8 Al at a mean 2.49 Å and 6 Ni at a mean 2.86 Å", "Voronoi_volume_A3": 11.8}, "guest_to_neighbours_A": {"Al": [2.5, 2.5, 2.51, 2.51, 2.52, 2.53, 2.55, 2.56], "Ni": [2.81, 2.83, 2.85, 2.86, 2.93, 2.93]}, "guest_Voronoi_volume_A3": 12.2, "largest_move_of_the_host_A": 0.05, "guest_Bader_charge_e": -1.42, "segregation_energy_eV": 0.01}}], "lowest_form": {"segregation_energy_eV": {"r²SCAN": -0.36, "PBEsol": -0.36, "RPBE": -0.35}, "agreement": "The methods agree on the sign. In r²SCAN, PBEsol and RPBE the interface binds the guest. They span 0.01 eV, or 3% of the largest."}, "cohesion": {"method": "The cell is parted between its two materials by 13 Å of vacuum, with a dipole correction, and relaxed. The change in the work of separation is the guest's energy on the faces less that in its lowest form at the interface (Rice and Wang's measure), so a positive one strengthens it and a negative one embrittles it. This is ideal brittle parting, with no plasticity, and it matters only as far as the guest gathers there. r²SCAN relaxed 4 of the potential's forms on the faces. The two materials stay joined at the cell's second interface.", "lab_check": "This sort missed its lab check, of the sign of a guest's effect on adhesion. With the guest in the lowest form that counted on either face, r²SCAN (in some cases r²SCAN+rVV10) had the right sign in 12 of 13 cases where it lowers a measured adhesion, and in 6 of 11 where it raises one (3 of 11 before we found values on oxides' faces unsound, and stopped counting them). With the guest kept on the wire's face those were 9 of 13 and 9 of 11. Most of the measurements are loose, and a bare face can be far more reactive than a real one.", "doubts": ["Some of these results are doubtful; see the notes after them."], "with_the_guest_on_the_face_of_the_wire": {"form": "in place of Ni, in the outermost plane of the face of NiAl", "r²SCAN": {"site_without_the_guest": {"neighbours": "6 Al at a mean 2.46 Å and 4 Ni at a mean 2.83 Å"}, "guest_to_neighbours_A": {"Al": [2.51, 2.51, 2.53, 2.53, 2.53, 2.53], "Ni": [2.86, 2.86, 2.91, 2.91]}, "largest_move_of_the_host_A": 0.06, "guest_Bader_charge_e": -1.17, "change_in_work_function_eV": -0.01, "segregation_energy_eV": -0.38}, "change_in_work_of_separation_eV_per_guest": {"r²SCAN": -0.02, "PBEsol": -0.02, "RPBE": -0.02}, "at_this_coverage": {"r²SCAN": {"J_m2": 0.0, "percent_of_the_clean_work": -0.1}}, "agreement": "In r²SCAN, PBEsol and RPBE the value is within 0.05 eV of zero."}, "with_the_guest_on_the_face_of_the_other_material": {"form": "1.9 Å beyond the outermost plane of the face of Ru, with one Ni site left empty on the other face", "r²SCAN": {"site_without_the_guest": {"neighbours": "6 Al at a mean 2.46 Å and 4 Ni at a mean 2.83 Å"}, "guest_to_neighbours_A": {"Ru": [2.5, 2.5, 2.51]}, "largest_move_of_the_host_A": 0.1, "guest_Bader_charge_e": 0.08, "change_in_work_function_eV": -0.37, "segregation_energy_eV": 0.92}, "change_in_work_of_separation_eV_per_guest": {"r²SCAN": 1.28, "PBEsol": 1.24, "RPBE": 1.04}, "at_this_coverage": {"r²SCAN": {"J_m2": 0.22, "percent_of_the_clean_work": 6.0}}, "agreement": "The methods agree on the sign. In r²SCAN, PBEsol and RPBE it raises the work of this parting, which isn't the easiest. They span 0.24 eV, or 19% of the largest."}, "notes_on_the_results": {"doubts": ["The clean NiAl parts more easily within itself, so this isn't where the joint would break, and its own atoms may also gain by staying on the other face."]}}, "structure": {"about": "The lowest form at the interface, relaxed in r²SCAN, in Å, from the guest outwards. The interface is normal to z.", "cell": [[0.0, 8.099, 0.0], [-11.454, -4.05, 0.0], [-1.27, 0.0, 22.998]], "atoms": "Cu 0.00 0.00 0.00; Al 1.25 0.00 -2.06; Ni 2.45 0.00 0.03; Ru -0.89 0.01 2.31; Al -1.63 0.00 -1.97; Al 1.24 -2.27 0.09; Al 1.24 2.27 0.10; Al -1.70 1.97 0.09; Al -1.70 -1.97 0.10; Ni -0.20 2.04 -1.93; Ni -0.20 -2.04 -1.93; Ru 1.47 -1.28 2.31; Ru 1.47 1.29 2.31; Ni -3.10 0.00 0.04; Ru -0.79 -2.70 2.31; Ru -0.79 2.71 2.31; Ni 2.65 2.03 -1.93; Ni 2.66 -2.03 -1.93; Ni -0.21 0.00 -4.01; Ni -0.43 -4.05 0.07; Ru -3.11 -1.35 2.29; Ru -3.11 1.36 2.30; Ni -3.07 -2.00 -1.97; Ni -3.07 2.00 -1.97; Ru 3.80 0.00 2.21; Al 4.12 1.84 0.08; Al 4.13 -1.83 0.08; Al 4.08 0.00 -1.96; Ru -0.08 -1.34 4.39; Ru -0.08 1.35 4.40; Al 1.23 2.03 -4.00; Al 1.23 -2.03 -4.00; Al 1.24 4.05 -1.95; Al -1.63 2.02 -4.00; Al -1.63 -2.02 -4.00; Al -1.63 -4.05 -2.02; Ru 1.43 4.06 2.19; Ni 2.67 0.00 -4.04; Al -4.49 -1.96 0.09; Al -4.49 1.95 0.09; Al -4.52 0.00 -1.98; Ru 2.23 0.00 4.45; Ni 2.93 4.05 0.06; Ru -2.39 0.00 4.42; Ni -3.07 0.00 -3.99; Ni -3.10 -4.05 -0.16; Ru 3.73 2.78 2.31; Ru -3.11 -4.04 2.29; Ru 2.20 -2.69 4.38; Ru 2.20 2.70 4.38; Ru -2.37 -2.71 4.40; Ru -2.37 2.72 4.39; Ni 5.69 0.00 0.05; Ni -0.19 -4.05 -4.01; Ru -5.34 0.01 2.27; Ru -0.09 4.05 4.44; Al 4.09 2.02 -4.00; Al 4.09 -2.02 -4.00; Al 4.08 4.05 -2.05; Al 1.23 0.00 -6.04; Ni 5.51 -2.01 -1.96; Ni 5.51 2.01 -1.96; Al -1.64 0.00 -6.03; Ni 2.65 4.05 -4.02; Al -4.50 -2.02 -4.01; Ni -0.20 -2.02 -6.03; Al -4.50 2.02 -4.01; Ni -0.20 2.03 -6.03; Al -4.52 -4.05 -2.04; Ru 4.49 -1.35 4.40; Ru 4.49 1.36 4.40; Ni -3.07 -4.05 -4.02; Ru -5.44 -2.73 2.30; Ru -4.66 -1.35 4.41; Ru -4.66 1.36 4.41; Ru -0.87 0.00 6.51; Ni 5.41 4.05 -0.07; Ni 5.50 0.00 -4.01; Ru 1.45 -1.34 6.55; Ru 1.45 1.35 6.55; Ni 2.66 -2.02 -6.04; Ni 2.66 2.02 -6.04; Ru 3.73 5.33 2.31; Ni -3.07 2.03 -6.03; Ni -3.07 -2.03 -6.03; Ru -0.83 -2.70 6.55; Ru -0.83 2.70 6.55; Al 4.10 0.00 -6.05; Ru -3.13 -1.36 6.53; Ru -3.12 1.36 6.53; Al 1.23 4.05 -6.03; Al -1.63 -4.05 -6.03; Ru 4.53 4.05 4.40; Ru 3.76 0.00 6.51; Al -4.49 0.00 -6.04; Ru -4.66 -4.04 4.38; Ru 1.45 4.05 6.48; Ni 5.52 4.05 -4.02; Ru -5.44 -5.36 2.30; Ru 3.74 2.71 6.54; Ni -0.21 0.00 -8.05; Ru -3.15 -4.05 6.55; Al 4.09 4.05 -6.03; Al 1.23 -2.02 -8.07; Al 1.23 2.03 -8.07; Ni 5.52 2.03 -6.04; Ni 5.52 -2.03 -6.04; Al -1.63 -2.02 -8.06; Al -1.63 2.02 -8.06; Ni 2.66 0.00 -8.06; Ru -5.42 0.00 6.54; Al -4.51 -4.05 -6.04; Ni -3.05 0.00 -8.07; Ru -0.09 -1.27 8.63; Ru -0.09 1.27 8.63; Ru -5.43 -2.70 6.53; Ru 2.26 0.00 8.68; Ni -0.19 -4.05 -8.05; Ru -2.45 0.00 8.71; Ru 3.74 5.39 6.54; Al 4.09 -2.02 -8.07; Al 4.09 2.02 -8.07; Ru 2.16 -2.73 8.62; Ru 2.16 2.73 8.62; Ru -2.35 -2.76 8.63; Ru -2.35 2.77 8.63; Ni 2.65 4.05 -8.05; Al -4.50 -2.02 -8.06; Al -4.50 2.03 -8.06; Ni -3.06 -4.05 -8.04; Ru -0.09 4.05 8.76; Ni 5.51 0.00 -8.09; Ru 4.46 -1.35 8.64; Ru 4.46 1.36 8.64; Ru -4.66 -1.33 8.64; Ru -4.66 1.33 8.64; Ru -5.43 -5.39 6.53; Al 1.23 0.00 -10.03; Al -1.61 0.00 -10.12; Ni -0.19 -2.03 -10.13; Ni -0.20 2.04 -10.13; Ru 4.50 4.05 8.63; Ni 5.52 4.05 -8.04; Ru -4.73 -4.05 8.65; Ni 2.66 -2.03 -10.13; Ni 2.66 2.04 -10.13; Ni -3.06 -2.00 -10.10; Ni -3.06 2.01 -10.10; Al 4.07 0.00 -10.13; Al -1.62 -4.05 -10.02; Al 1.23 4.05 -10.11; Ni 1.17 0.00 10.91; Ni -1.28 0.00 10.91; Al -4.49 0.00 -10.05; Al -0.04 -2.25 10.85; Al -0.04 2.25 10.85; Al 2.86 -1.89 10.84; Al 2.86 1.89 10.84; Al -2.94 -1.87 10.85; Al -2.94 1.87 10.85; Al 4.08 4.05 -10.03; Ni 5.52 2.00 -10.10; Ni 5.52 -2.00 -10.10; Ni 1.64 4.05 10.86; Ni 4.36 0.00 10.89; Ni -1.71 -4.05 10.88; Al -4.48 -4.05 -10.07; Ni -4.45 0.00 10.89; Al -5.76 -2.04 10.84; Al -5.76 2.04 10.84; Ni -4.25 -4.05 11.05; Ni 4.23 4.05 11.07"}, "run_times": ["relaxations with the learned potential PET-MAD, which propose the guest's sites, 3 runs (128 to 172 atoms): 53 to 299 s each on 16 vCPUs (AMD EPYC, Intel Xeon).", "r²SCAN relaxation, 11 runs (128 to 172 atoms): 86 to 407 s each on 8 vCPUs (AMD EPYC, Intel Xeon).", "r²SCAN single point, with a search for lower electronic states, in the DFT code, 3 runs (128 to 172 atoms): 30 to 83 s each on one H200.", "PBEsol stresses of the perfect crystal, for its lattice, in the DFT code (2 atoms): 5 s on 16 vCPUs (AMD EPYC).", "PBEsol single point, with a search for lower electronic states, in the DFT code, 2 runs (128 to 172 atoms): 22 to 24 s each on one H200.", "PBEsol single point, with a search for lower electronic states, in the DFT code, 2 runs (128 to 172 atoms): 56 to 765 s each on 16 vCPUs (AMD EPYC).", "RPBE stresses of the perfect crystal, for its lattice, in the DFT code (2 atoms): 7 s on 16 vCPUs (AMD EPYC).", "RPBE single point, with a search for lower electronic states, in the DFT code, 2 runs (128 to 172 atoms): 21 to 24 s each on one H200.", "RPBE single point, with a search for lower electronic states, in the DFT code, 2 runs (128 to 172 atoms): 88 to 796 s each on 16 vCPUs (AMD EPYC).", "r²SCAN single point, with a search for lower electronic states, in the DFT code, 8 runs (172 atoms): 1,000 to 3,010 s each on 16 vCPUs (AMD EPYC, AMD EPYC 9755, Intel Xeon).", "PBEsol single point, with a search for lower electronic states, in the DFT code, 3 runs (172 atoms): 34 to 37 s each on one H100.", "RPBE single point, with a search for lower electronic states, in the DFT code, 3 runs (172 atoms): 27 to 39 s each on one H100.", "r²SCAN relaxation (172 atoms): 15 s on one H200.", "r²SCAN relaxation, 5 runs (172 atoms): 14 to 16 s each on one H100.", "r²SCAN single point, with a search for lower electronic states, in the DFT code, 2 runs (172 atoms): 95 to 104 s each on one H100.", "r²SCAN single point, with a search for lower electronic states, in the DFT code, in which at least one calculation stopped for want of memory: 227 s on 16 vCPUs (Intel Xeon)."]}